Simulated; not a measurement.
{"material": "amorphous SiO₂/largely crystalline HfO₂ with an oxide layer of 75% Sr and 25% Li", "family": "dipole layers between amorphous silica and largely crystalline hafnia", "design": {"dopant": "Sr", "codopant": "Li", "share": 25}, "added_cations_1e14_per_cm2": {"Li": 1.81, "Sr": 5.44}, "method": "Learned potentials made this structure. NEP89 quenched the two films, and PET-MAD relaxed them, and then, with every mass set to 25 u, melted the middle of the stack at 5000 K, held it at 3200 K for 4.5 ps, cooled it to 1400 K in 9 ps and then to 100 K, and relaxed it. r²SCAN at 500 eV (PAW, Γ point, dipole correction) then relaxed it for up to 12 steps, towards 0.12 eV/Å. Atoms tagged 0 stayed where the potentials put them, and those tagged 2 moved as one body. The undoped stacks' and crystalline oxides' values were calculated beforehand in the DFT code, with the same PAW files. A threshold shift is the vacuum step of a blank, which is the same stack with a layer of HfO₂, less this stack's.", "check_against_measurements": "This method missed its check: for six elements, differences between mean shifts were 0.32 V off, where 0.25 was allowed and predicting no change gives 0.44. That supports a large change's direction, and not its size. The other quantities are unchecked. No measured shift was compared for Li. Measured with Sr alone, in other stacks: the most negative of five caps of unknown dose (Kirsch et al., Applied Physics Letters, 2008), whose shifts were 0.25 to 0.6 V in size (Sivasubramani et al., VLSI Symposium 2007).", "limits": "There is no silicon channel, gate metal or fixed charge, and the layer was put at the interface by hand. The potentials have no explicit long-range electrostatics. PET-MAD's energies favour large dipoles more than r²SCAN's do, so it probably exaggerates differences between layers. The slab's free faces can set its gap. The melt's height is fixed by an assumed volume for each oxide, which the added thickness mostly repeats.", "note": "This is one small glass. Its step scatters from glass to glass by 0.6 to 1.2 V, depending on the layer, so only the mean of many is a prediction. A state's shares are as the DFT code divides it among the atoms, and another division would give other shares.", "zero_of_the_shifts": "The blank only adds HfO₂ to HfO₂, which should shift nothing, yet its vacuum step lies 0.26 ± 0.05 V from that of the stack with no layer, for an unknown cause. So the zero of these shifts is unsure by about that much, and those from the blank were mostly more negative than the measured ones.", "threshold_shift_of_all_cells_V": {"mean": -1.219, "standard_error": 0.075, "cells": 128, "mean_from_the_stack_with_no_layer": -0.954}, "r2SCAN": {"vacuum_step_hafnia_less_silica_eV": 0.1, "slab_gap_eV": 4.055, "highest_filled_state_shares": {"Si": 0.0, "O": 0.95, "Hf": 0.05, "Sr": 0.0, "Li": 0.0}, "lowest_empty_state_shares": {"Si": 0.29, "O": 0.67, "Hf": 0.01, "Sr": 0.03, "Li": 0.0}, "threshold_shift_V": -1.341, "largest_force_left_eV_per_angstrom": 0.102, "dopants": {"Li": {"effective_coordination_number": 3.16, "oxygen_bond_angstrom": 1.965, "share_of_its_oxygens_on_Si": 0.29, "share_of_its_oxygens_on_Hf": 1.0}, "Sr": {"effective_coordination_number": 5.47, "oxygen_bond_angstrom": 2.571, "share_of_its_oxygens_on_Si": 0.46, "share_of_its_oxygens_on_Hf": 0.79}}, "Si_O_Si_bridges": 42, "oxygens_on_one_Si": 12, "O_O_bonds": 0}, "structure_from_the_learned_potentials": {"cell_angstrom": [10.5, 10.5, 29.0], "elements": "Si Si O O O O Si Si O Si Si Si O O Si O O O O O Si Si Si O Si Si O O Si Si O Si O O O O O Si Si O O O O O O O O O O O Si O Si O O O Si O O O Si O O O O O O O O Si Si O O O O O Hf Hf Hf O O O Hf O O O O O Hf O Hf O Hf O O O O Hf O O Hf O Hf Hf Hf O O Hf Hf O Hf O O O O O Hf O O O O O Hf Hf Hf O Hf O Hf O O O O O O Hf O O O O O Hf O Hf Sr O O O Sr O Sr O Sr Li O Sr Sr O Li", "tags": "111011101000100000101010100111110001000011100110010010100101111001100101112111111212122221212121122212221112112222121112212121122211112222221121111111111111111", "positions_angstrom": [[1.755, 9.513, 12.693], [8.226, 0.963, 9.361], [1.735, 5.643, 9.734], [2.651, 1.291, 7.396], [1.329, 7.987, 13.011], [8.438, 7.515, 12.909], [4.993, 7.73, 11.992], [8.625, 1.405, 6.286], [5.862, 2.695, 15.805], [2.862, 2.906, 7.326], [1.826, 6.92, 8.679], [10.411, 3.842, 6.237], [2.548, 9.905, 11.324], [6.499, 3.457, 7.56], [7.624, 4.631, 7.604], [4.256, 3.054, 6.405], [7.015, 5.874, 6.78], [8.949, 10.359, 5.864], [5.882, 6.384, 11.742], [7.37, 8.236, 5.738], [9.592, 0.549, 11.921], [3.783, 0.12, 7.434], [2.598, 4.297, 10.19], [3.461, 9.398, 6.402], [7.705, 8.617, 12.023], [7.291, 8.768, 8.944], [8.755, 1.414, 7.93], [7.24, 2.774, 13.28], [8.635, 3.338, 12.883], [7.545, 3.854, 10.349], [6.118, 8.863, 12.405], [5.192, 4.89, 11.866], [2.096, 7.242, 5.533], [6.136, 8.044, 8.054], [7.091, 1.838, 5.8], [0.824, 3.219, 14.221], [9.135, 4.276, 7.15], [0.604, 6.722, 6.02], [6.324, 7.329, 6.591], [3.176, 3.6, 8.785], [8.281, 10.142, 12.362], [2.726, 10.094, 13.857], [7.636, 2.286, 10.022], [7.843, 4.937, 9.168], [9.776, 2.42, 5.655], [7.725, 8.204, 10.416], [1.741, 8.268, 9.56], [1.421, 3.504, 6.82], [3.222, 7.095, 7.856], [9.583, 2.041, 12.506], [3.409, 7.758, 6.378], [8.639, 8.682, 7.985], [3.277, 9.569, 15.32], [4.869, 7.239, 5.869], [4.257, 8.099, 10.598], [10.0, 7.893, 5.756], [8.78, 8.806, 6.337], [0.38, 10.368, 12.587], [7.026, 10.352, 9.192], [6.075, 3.939, 10.936], [1.861, 3.57, 12.982], [5.186, 4.609, 13.434], [1.727, 3.375, 11.268], [5.224, 0.85, 7.209], [3.758, 9.966, 8.894], [1.841, 5.204, 12.953], [3.804, 4.907, 11.053], [0.204, 5.249, 5.4], [0.657, 6.54, 7.638], [3.09, 9.085, 10.064], [5.748, 2.313, 6.688], [9.483, 0.484, 10.293], [3.631, 5.391, 15.469], [1.08, 6.049, 19.843], [7.909, 2.574, 23.595], [2.863, 2.759, 16.309], [2.513, 6.601, 14.268], [2.133, 2.638, 18.182], [10.439, 7.686, 19.442], [8.678, 4.227, 11.447], [8.833, 8.194, 18.272], [2.659, 6.079, 23.588], [2.186, 9.988, 18.289], [10.35, 2.577, 23.538], [3.53, 4.225, 18.69], [7.911, 6.073, 23.59], [2.652, 9.578, 23.592], [10.304, 7.83, 21.581], [9.055, 7.826, 23.167], [8.736, 2.955, 18.88], [6.468, 9.574, 22.067], [6.025, 2.536, 19.844], [9.056, 0.823, 23.17], [6.609, 0.8, 17.842], [7.581, 4.321, 21.778], [0.888, 1.01, 17.984], [6.397, 9.621, 20.0], [3.802, 0.825, 23.168], [5.054, 0.824, 21.583], [7.584, 0.822, 21.781], [10.158, 4.244, 19.436], [5.055, 7.823, 21.581], [3.802, 7.827, 23.164], [3.805, 4.326, 23.169], [7.318, 2.734, 17.28], [7.679, 9.621, 15.67], [0.942, 9.497, 19.95], [1.219, 6.079, 22.061], [10.175, 4.404, 15.636], [6.196, 6.143, 19.832], [6.469, 6.073, 22.066], [7.582, 7.826, 21.779], [5.054, 4.325, 21.584], [10.306, 0.825, 21.582], [0.632, 4.171, 17.573], [10.351, 6.078, 23.535], [6.208, 9.435, 16.884], [8.827, 2.94, 16.093], [1.119, 8.18, 17.834], [2.332, 7.83, 21.773], [2.334, 0.829, 21.776], [3.314, 1.222, 19.02], [6.468, 2.571, 22.068], [4.218, 3.546, 15.063], [1.216, 9.579, 22.062], [4.032, 7.47, 13.211], [5.291, 4.363, 19.467], [10.346, 9.579, 23.537], [1.219, 2.578, 22.064], [2.657, 2.578, 23.593], [6.554, 4.526, 17.834], [2.39, 10.458, 16.311], [9.058, 5.953, 19.475], [8.679, 5.867, 16.402], [5.093, 9.574, 23.535], [9.056, 4.323, 23.165], [5.099, 2.574, 23.541], [5.101, 6.078, 23.541], [7.904, 9.575, 23.6], [2.333, 4.328, 21.778], [6.227, 7.495, 17.194], [7.635, 6.4, 18.107], [10.305, 4.324, 21.579], [5.223, 0.608, 19.432], [7.041, 5.96, 14.436], [4.282, 9.485, 18.377], [2.915, 8.043, 15.651], [0.803, 6.134, 15.387], [10.293, 6.2, 11.956], [9.136, 4.607, 13.812], [6.568, 0.684, 14.034], [3.202, 2.79, 13.465], [9.848, 8.213, 15.969], [1.829, 1.629, 15.186], [4.875, 9.887, 15.43], [9.404, 0.652, 19.372], [2.416, 6.129, 17.516], [1.042, 2.841, 19.954], [5.362, 8.032, 19.725]]}, "structure_after_r2SCAN": {"cell_angstrom": [10.5, 10.5, 29.0], "elements": "Si Si O O O O Si Si O Si Si Si O O Si O O O O O Si Si Si O Si Si O O Si Si O Si O O O O O Si Si O O O O O O O O O O O Si O Si O O O Si O O O Si O O O O O O O O Si Si O O O O O Hf Hf Hf O O O Hf O O O O O Hf O Hf O Hf O O O O Hf O O Hf O Hf Hf Hf O O Hf Hf O Hf O O O O O Hf O O O O O Hf Hf Hf O Hf O Hf O O O O O O Hf O O O O O Hf O Hf Sr O O O Sr O Sr O Sr Li O Sr Sr O Li", "tags": "111011101000100000101010100111110001000011100110010010100101111001100101112111111212122221212121122212221112112222121112212121122211112222221121111111111111111", "positions_angstrom": [[1.641, 9.679, 12.544], [8.191, 1.003, 9.367], [1.721, 5.667, 9.701], [2.651, 1.291, 7.396], [1.316, 8.114, 12.737], [8.252, 7.704, 13.013], [4.874, 7.811, 11.981], [8.625, 1.405, 6.286], [5.59, 2.927, 15.701], [2.862, 2.906, 7.326], [1.826, 6.92, 8.679], [10.411, 3.842, 6.237], [2.271, 10.153, 11.115], [6.499, 3.457, 7.56], [7.624, 4.631, 7.604], [4.256, 3.054, 6.405], [7.015, 5.874, 6.78], [8.949, 10.359, 5.864], [5.765, 6.495, 11.634], [7.37, 8.236, 5.738], [9.46, 0.672, 11.978], [3.783, 0.12, 7.434], [2.539, 4.315, 10.161], [3.461, 9.398, 6.402], [7.584, 8.738, 12.006], [7.291, 8.768, 8.944], [8.755, 1.414, 7.93], [7.006, 2.794, 13.11], [8.413, 3.421, 12.902], [7.494, 3.872, 10.341], [5.977, 9.003, 12.251], [5.124, 4.981, 11.805], [2.096, 7.242, 5.533], [6.136, 8.044, 8.054], [7.091, 1.838, 5.8], [0.578, 3.524, 14.079], [9.135, 4.276, 7.15], [0.604, 6.722, 6.02], [6.324, 7.329, 6.591], [3.176, 3.6, 8.785], [8.126, 10.266, 12.31], [2.744, 10.174, 13.621], [7.507, 2.31, 9.965], [7.843, 4.937, 9.168], [9.776, 2.42, 5.655], [7.726, 8.226, 10.429], [1.646, 8.33, 9.436], [1.421, 3.504, 6.82], [3.222, 7.095, 7.856], [9.417, 2.122, 12.633], [3.409, 7.758, 6.378], [8.639, 8.682, 7.985], [3.083, 9.776, 15.185], [4.869, 7.239, 5.869], [3.967, 8.171, 10.706], [10.0, 7.893, 5.756], [8.78, 8.806, 6.337], [0.229, 10.466, 12.672], [7.026, 10.352, 9.192], [6.018, 4.047, 10.873], [1.691, 3.735, 12.889], [5.053, 4.73, 13.372], [1.596, 3.44, 11.195], [5.224, 0.85, 7.209], [3.758, 9.966, 8.894], [1.794, 5.362, 12.806], [3.739, 4.926, 11.006], [0.204, 5.249, 5.4], [0.657, 6.54, 7.638], [2.92, 9.185, 10.021], [5.748, 2.313, 6.688], [9.446, 0.62, 10.34], [3.405, 5.604, 15.385], [0.753, 6.478, 19.613], [7.573, 2.976, 23.361], [2.574, 3.011, 16.172], [2.358, 6.794, 14.134], [1.839, 3.006, 18.02], [10.074, 8.095, 19.207], [8.636, 4.216, 11.427], [8.41, 8.597, 18.04], [2.323, 6.48, 23.355], [1.866, 10.347, 18.047], [10.014, 2.978, 23.304], [3.216, 4.6, 18.507], [7.575, 6.474, 23.356], [2.316, 9.979, 23.359], [9.968, 8.231, 21.348], [8.719, 8.227, 22.934], [8.423, 3.386, 18.74], [6.132, 9.975, 21.834], [5.698, 2.913, 19.585], [8.72, 1.224, 22.936], [6.406, 1.117, 17.7], [7.245, 4.722, 21.545], [0.608, 1.389, 17.702], [6.062, 9.963, 19.757], [3.466, 1.227, 22.934], [4.718, 1.226, 21.35], [7.248, 1.223, 21.548], [9.858, 4.656, 19.242], [4.719, 8.225, 21.347], [3.466, 8.228, 22.931], [3.469, 4.728, 22.936], [7.037, 3.048, 17.138], [7.423, 9.935, 15.436], [0.604, 9.892, 19.7], [0.883, 6.48, 21.828], [9.869, 4.72, 15.531], [5.863, 6.552, 19.569], [6.133, 6.474, 21.833], [7.246, 8.227, 21.546], [4.718, 4.726, 21.351], [9.97, 1.227, 21.348], [0.368, 4.562, 17.401], [10.015, 6.479, 23.301], [6.092, 9.712, 16.769], [8.591, 3.193, 16.004], [0.731, 8.55, 17.59], [1.996, 8.231, 21.54], [1.998, 1.23, 21.543], [2.998, 1.56, 18.807], [6.132, 2.973, 21.834], [3.965, 3.75, 14.965], [0.88, 9.98, 21.829], [4.111, 7.524, 13.328], [4.983, 4.742, 19.238], [10.01, 9.98, 23.304], [0.883, 2.979, 21.831], [2.321, 2.979, 23.36], [6.254, 4.884, 17.6], [2.09, 10.7, 16.034], [8.748, 6.36, 19.28], [8.456, 6.156, 16.28], [4.757, 9.975, 23.302], [8.72, 4.724, 22.932], [4.763, 2.975, 23.308], [4.765, 6.479, 23.307], [7.568, 9.976, 23.367], [1.997, 4.729, 21.545], [5.998, 7.732, 16.774], [7.309, 6.737, 17.939], [9.969, 4.725, 21.346], [4.91, 0.966, 19.209], [6.558, 6.337, 14.548], [3.938, 9.79, 18.213], [2.678, 8.259, 15.524], [0.513, 6.416, 15.062], [10.053, 6.283, 12.122], [8.732, 4.774, 13.783], [6.14, 0.795, 13.773], [2.982, 2.901, 13.404], [9.533, 8.501, 15.685], [1.49, 1.898, 15.134], [4.658, 10.122, 15.407], [9.138, 1.081, 19.129], [2.124, 6.523, 17.38], [0.696, 3.197, 19.74], [4.932, 8.433, 19.523]]}, "run_times": ["melt and quench of 2 cells with the learned potential PET-MAD, 64 runs (159 atoms): 2,457 to 6,247 s each on 4 vCPUs (AMD EPYC, Intel Xeon).", "r²SCAN relaxation, 128 runs (159 atoms): 148 to 805 s each on 16 vCPUs (AMD EPYC, Intel Xeon).", "HSE06 single point, 4 runs (159 atoms): 485 to 818 s each on 16 vCPUs (AMD EPYC, Intel Xeon)."]}